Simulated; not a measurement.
{"material": "amorphous Hf₈₀Y₂₀ oxynitride with 47% N", "family": "amorphous high-κ oxides", "design": {"base": "Hf", "second": "Y", "second_percent": 20, "third": null, "third_percent": 0, "fourth": null, "fourth_percent": 0, "nitrogen": 47}, "nominal_atomic_percent": {"Hf": 31.52, "N": 28.48, "O": 32.12, "Y": 7.88}, "method": "One cell of this glass, which learned potentials quenched from the melt and DFT then relaxed. One cell's values scatter about the glass's. Springs kept the hot anions from pairing. So fast a quench leaves more disorder than a real glass has, and the composition may really crystallise or unmix. VASP then calculated the cells in r²SCAN+rVV10 at one k-point, without spin. A cell counts as relaxed if no force is over 0.15 eV/Å. A learned potential proposes how the ions follow a strain or a field, and directions in which it slides are pinned. That can leave one cell's modulus a fifth too high. The moduli are Voigt's averages, an upper bound. Neighbours are counted within 1.32 times the cation's usual distance to its three nearest anions, and their means are over the cations. The mean bond length averages each kind of bond's median. The formation energy is from the elements' crystals and molecules, whose runs had their own cutoff and k-meshes, with no correction. The electrons' responses are plain r²SCAN's. The spectrum is of independent electrons on a finer mesh, with the empty bands raised by HSE06's shift. Tauc's line is fitted where α is 30,000 to 200,000 per cm, and no gap is given where it ends well below the cells' lowest transitions. The index is at 633 nm, from ε∞ in a finite field, with that spectrum's dispersion.", "check_against_measurements": {"summary": "Against measurements on dense films and bulk glasses of oxides and oxynitrides, this method's mean error, and its root-mean-square error in a change, were: density 1% low and 5% (45 cases); Young's modulus 18% low and 21% (29 cases); index 1% high and 3% (34 cases); dielectric constant κ 3% low and 37% (76 cases); Tauc gap 13% low and 23% (31 cases, and 1 with no value). Over amorphous materials of all sorts, they were 1% high and 2% for 50 bond lengths, and 1% high and 13% for 53 coordination numbers. No formation energy or thermal conductivity was compared.", "properties": {"density": {"bar": "met", "least_change_taken_as_resolved": "12%"}, "Young's modulus": {"bar": "missed, with an error in a change of 21% (23% among films), against a bar of 11% and 64% for predicting no change", "least_change_taken_as_resolved": "26%"}, "refractive index": {"bar": "missed, with an error in a change of 4.1% among films, against a bar of 3.5% and 19% for predicting no change", "least_change_taken_as_resolved": "7%"}, "dielectric constant κ": {"bar": "missed, with an error in a change of 37% (45% among films), against a bar of 15% and 90% for predicting no change", "least_change_taken_as_resolved": "57%"}, "Tauc gap": {"bar": "missed, with an error in a change of 23%, against a bar of 9% and 39% for predicting no change", "least_change_taken_as_resolved": "26%"}, "mean bond length": {"bar": "missed, with an error in a change of 2.7% among films, against a bar of 2% and 22% for predicting no change", "least_change_taken_as_resolved": "4%"}, "mean coordination number": {"bar": "missed, with an error in a change of 13% (15% among films), against a bar of 10% and 69% for predicting no change", "least_change_taken_as_resolved": "17%"}}}, "atoms_in_the_cell": {"Hf": 33, "N": 30, "O": 33, "Y": 8}, "density_g_per_cm3": 8.956, "youngs_modulus_gpa": 154.387, "mean_coordination": 5.756, "mean_bond_length_angstrom": 2.181, "formation_energy_ev_per_atom": -2.745, "bulk_modulus_gpa": 137.516, "shear_modulus_gpa": 58.797, "failures": [], "structure_from_the_learned_potential": {"cubic_cell_side_angstrom": 11.202, "positions_angstrom": {"Hf": [[2.991, 6.785, 1.704], [9.274, 9.815, 2.51], [0.88, 5.708, 10.891], [9.427, 9.603, 7.378], [6.417, 8.347, 1.688], [5.922, 2.601, 10.946], [3.637, 3.59, 6.049], [3.333, 1.286, 8.269], [6.803, 3.007, 5.723], [2.078, 1.991, 0.021], [4.078, 9.323, 7.047], [7.023, 9.039, 5.266], [10.342, 3.782, 4.986], [4.319, 10.745, 10.804], [7.949, 6.127, 5.017], [0.799, 10.926, 5.928], [10.841, 0.194, 9.642], [0.45, 3.71, 8.617], [8.494, 2.487, 9.073], [3.151, 9.119, 3.814], [9.372, 8.321, 10.546], [4.373, 0.694, 5.337], [4.684, 6.285, 4.502], [1.308, 10.028, 0.863], [10.601, 8.031, 4.834], [8.388, 5.398, 10.714], [7.635, 11.16, 10.931], [10.345, 6.0, 2.338], [5.842, 4.971, 1.824], [8.272, 2.568, 2.103], [2.19, 4.196, 3.162], [6.485, 6.613, 7.768], [9.07, 0.936, 5.025]], "N": [[9.954, 5.802, 4.47], [2.762, 5.18, 5.091], [8.494, 3.051, 4.476], [6.293, 2.982, 1.831], [2.864, 6.407, 10.94], [5.465, 9.177, 0.082], [8.779, 7.898, 6.043], [8.524, 1.706, 0.149], [8.743, 10.622, 9.169], [7.916, 2.049, 7.12], [11.029, 1.465, 5.186], [0.08, 10.413, 7.782], [7.443, 9.153, 3.338], [1.208, 5.761, 1.997], [6.195, 7.186, 5.712], [3.972, 2.114, 10.187], [2.36, 2.555, 1.956], [1.332, 3.767, 10.523], [9.088, 0.764, 2.988], [11.12, 9.489, 10.679], [4.629, 7.81, 2.905], [4.86, 1.983, 6.95], [3.987, 5.162, 2.63], [10.11, 6.508, 0.142], [7.91, 6.795, 9.329], [2.805, 11.111, 6.59], [5.419, 10.245, 5.843], [0.862, 5.878, 8.821], [10.19, 7.962, 2.818], [8.304, 9.443, 0.742]], "O": [[7.224, 3.842, 9.911], [2.727, 9.37, 10.458], [2.168, 8.636, 2.109], [0.171, 3.606, 3.325], [10.467, 2.016, 8.803], [4.472, 10.79, 8.725], [9.645, 4.363, 9.281], [3.735, 10.992, 3.568], [8.944, 4.449, 1.599], [0.314, 7.427, 6.54], [5.737, 0.645, 0.69], [2.934, 8.001, 8.102], [5.356, 4.499, 5.655], [3.53, 7.916, 5.499], [8.013, 10.634, 6.24], [6.686, 1.268, 9.531], [2.473, 3.363, 7.797], [1.637, 0.924, 9.325], [5.977, 1.658, 4.438], [0.163, 10.466, 2.443], [4.779, 5.829, 8.442], [5.1, 4.497, 11.173], [5.655, 8.457, 8.125], [3.281, 2.441, 4.495], [7.827, 5.142, 6.74], [10.153, 10.051, 5.228], [6.608, 5.62, 3.596], [2.956, 0.147, 0.954], [0.406, 0.841, 0.38], [1.329, 9.294, 4.757], [6.956, 6.502, 0.931], [10.068, 8.127, 8.628], [11.038, 4.342, 6.774]], "Y": [[0.246, 1.394, 2.73], [1.028, 8.57, 8.929], [2.067, 6.387, 6.831], [4.325, 7.768, 9.882], [9.842, 6.158, 7.701], [4.383, 1.589, 2.428], [6.565, 0.26, 7.656], [3.554, 4.495, 9.715]]}}, "structure_relaxed_by_dft": {"cubic_cell_side_angstrom": 11.186, "positions_angstrom": {"Hf": [[2.976, 6.785, 1.694], [9.26, 9.813, 2.502], [0.866, 5.701, 10.87], [9.415, 9.573, 7.374], [6.407, 8.339, 1.691], [5.909, 2.594, 10.923], [3.633, 3.585, 6.034], [3.319, 1.284, 8.248], [6.81, 3.033, 5.757], [2.052, 1.989, 0.021], [4.058, 9.314, 7.045], [7.008, 9.023, 5.248], [10.351, 3.779, 4.975], [4.284, 10.725, 10.778], [7.949, 6.102, 4.994], [0.803, 10.915, 5.918], [10.823, 0.182, 9.645], [0.441, 3.674, 8.605], [8.478, 2.493, 9.065], [3.162, 9.111, 3.824], [9.338, 8.326, 10.512], [4.4, 0.702, 5.301], [4.679, 6.283, 4.497], [1.318, 10.013, 0.878], [10.608, 8.026, 4.836], [8.353, 5.399, 10.699], [7.601, 11.143, 10.942], [10.322, 6.007, 2.326], [5.829, 4.964, 1.813], [8.244, 2.582, 2.142], [2.193, 4.196, 3.163], [6.477, 6.59, 7.737], [9.041, 0.93, 5.051]], "N": [[9.968, 5.811, 4.478], [2.757, 5.172, 5.064], [8.488, 3.067, 4.465], [6.26, 2.968, 1.829], [2.855, 6.41, 10.91], [5.458, 9.171, 0.086], [8.774, 7.871, 6.039], [8.498, 1.715, 0.174], [8.728, 10.557, 9.182], [7.936, 2.013, 7.102], [11.012, 1.482, 5.184], [0.08, 10.394, 7.774], [7.443, 9.161, 3.331], [1.204, 5.775, 1.98], [6.207, 7.163, 5.691], [3.958, 2.088, 10.177], [2.349, 2.536, 1.96], [1.333, 3.764, 10.49], [9.087, 0.77, 3.01], [11.108, 9.452, 10.679], [4.635, 7.816, 2.912], [4.857, 2.005, 6.933], [3.977, 5.169, 2.614], [10.075, 6.5, 0.14], [7.907, 6.794, 9.298], [2.817, 11.095, 6.582], [5.399, 10.21, 5.82], [0.862, 5.868, 8.807], [10.174, 7.962, 2.818], [8.267, 9.429, 0.755]], "O": [[7.208, 3.841, 9.904], [2.73, 9.357, 10.452], [2.183, 8.635, 2.117], [0.164, 3.619, 3.287], [10.433, 2.001, 8.817], [4.466, 10.77, 8.702], [9.624, 4.35, 9.257], [3.708, 10.989, 3.562], [8.874, 4.468, 1.606], [0.333, 7.415, 6.535], [5.725, 0.641, 0.665], [2.943, 7.983, 8.104], [5.347, 4.511, 5.641], [3.534, 7.891, 5.495], [7.988, 10.597, 6.242], [6.691, 1.275, 9.505], [2.466, 3.338, 7.78], [1.618, 0.926, 9.304], [6.026, 1.647, 4.454], [0.178, 10.454, 2.462], [4.764, 5.813, 8.413], [5.083, 4.478, 11.148], [5.664, 8.44, 8.097], [3.292, 2.441, 4.472], [7.806, 5.101, 6.72], [10.14, 10.056, 5.255], [6.608, 5.65, 3.558], [2.949, 0.16, 0.96], [0.395, 0.819, 0.382], [1.327, 9.272, 4.756], [6.909, 6.504, 0.88], [10.067, 8.1, 8.609], [11.047, 4.338, 6.767]], "Y": [[0.239, 1.391, 2.728], [1.035, 8.536, 8.924], [2.078, 6.36, 6.832], [4.359, 7.748, 9.865], [9.841, 6.137, 7.687], [4.357, 1.575, 2.394], [6.552, 0.249, 7.654], [3.539, 4.49, 9.693]]}}, "run_times": ["melt and quench on the learned potential PET-MAD-S 1.6 (with VASP's single points, to correct its pressure), 5 runs (99 to 104 atoms): 6,372 to 11,958 s each on 4 vCPUs (AMD EPYC).", "r²SCAN+rVV10 relaxation in VASP, 6 runs (99 to 104 atoms): 289 to 849 s each on 16 vCPUs (AMD EPYC, Intel Xeon).", "r²SCAN response to a field in VASP, 4 runs (99 to 104 atoms): 1,020 to 3,837 s each on 16 vCPUs (AMD EPYC, Intel Xeon).", "r²SCAN+rVV10 force constants in VASP, 4 runs (99 to 104 atoms): 550 to 1,781 s each on 16 vCPUs (AMD EPYC, Intel Xeon).", "r²SCAN+rVV10 elastic constants in VASP, 6 runs (99 to 104 atoms): 913 to 2,178 s each on 16 vCPUs (AMD EPYC, Intel Xeon).", "HSE06 levels in VASP, 4 runs (99 to 104 atoms): 260 to 410 s each on 16 vCPUs (AMD EPYC, Intel Xeon).", "r²SCAN optical spectrum in VASP, 4 runs (99 to 104 atoms): 723 to 1,056 s each on 16 vCPUs (AMD EPYC, Intel Xeon).", "melt and quench on the learned potential PET-MAD-S 1.6 (99 atoms): 3,695 s on 4 vCPUs (Intel Xeon)."]}